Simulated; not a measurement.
{"formula": "UH2Br2", "space_group": "C2/m", "property": "effective masses", "method": {"name": "r²SCAN+rVV10 without spin–orbit coupling or phonons, as the bare bands' conductivity masses, averaged over each edge's carriers at 300 K", "program": "The DFT code and BoltzTraP2 26.3.1", "known_error": "We have no test on magnets or on bands as narrow as its electrons', whose masses depend strongly on the functional, and whose real carriers often hop as small polarons."}, "notes": ["The layers lie in the ab plane.", "A carrier's mass is the harmonic mean over directions.", "The distance to the next band is the least at one k-point, among the states within 0.1 eV of the edge.", "A density-of-states mass is that of one band with both spins which would hold as many carriers.", "The moments are held in their order, which a real crystal may have lost at 300 K. Another order, even of nearly the same energy, can halve or double a heavy mass.", "Values are capped at 50 mₑ. A heavier mass is only rough, and the interpolation's noise can make it far too light.", "In reality an actinide's 5f bands are much changed by spin–orbit coupling and by correlation, which are left out, so the figures for any edge that is made of them are only a rough guide.", "Coordinates of k are in the reciprocal axes of the conventional cell.", "The remaining notes are on the crystal's structure and ground state.", "A partly filled 5f shell has several states in r²SCAN, and a calculation can end in one that is up to 0.1 eV per atom above the lowest, with another gap and another ranking of the magnetic orders. An order of the 5f electrons can distort a crystal far more here than it really does: in our tests it strained a cubic one by 3.5%.", "The ground state's moments on uranium are the spins alone, without the orbital moments that spin–orbit coupling brings. The real moments on uranium, and their order, may be quite different, or they may vanish.", "r²SCAN puts the filled 5f levels of uranium too high and the empty ones too low, so the real gap may be much wider than r²SCAN's, as it was by 1.5 to 2 eV in our tests of three dioxides.", "With spin–orbit coupling a gap in r²SCAN+rVV10 is usually too narrow, so it needn't be nearer the real one than the gap without.", "r²SCAN+rVV10 can choose the wrong magnetic order, or give one to a crystal that really has none."], "caution": "Some of these results are doubtful; see the notes after them.", "structure": {"cell": {"a": 6.469, "b": 3.699, "c": 7.838, "beta": 106.85}, "sites": [["U", "2a", 0, 0, 0], ["H", "4i", 0.3524, 0, 0.0577], ["Br", "4i", 0.2391, 0, 0.7121]], "relaxed_in": "r²SCAN+rVV10", "starting_structure": "a calculated one from the Alexandria database"}, "values": {"electron_mass_mₑ": 4.8, "electron_masses_by_direction_mₑ": {"along b": 2.8, "at 2° from a": 4.0, "at 2° from the normal to the ab plane": "over 50"}, "electron_mass_within_layers_mₑ": 3.3, "electron_density_of_states_mass_mₑ": 6.0, "effective_density_of_conduction_states_at_300_K_per_cm3": 3.6e+20, "conduction_bottom_at": "near k = (0.39, 0, −0.52)", "distance_to_the_next_conduction_band_of_its_spin_eV": 0.14, "distance_to_the_conduction_bottom_of_the_other_spin_eV": 0.71, "hole_mass_mₑ": 2.9, "hole_masses_by_direction_mₑ": {"along b": 1.2, "along a": 5.0, "normal to the ab plane": "over 50"}, "hole_mass_within_layers_mₑ": 1.9, "hole_density_of_states_mass_mₑ": 3.7, "effective_density_of_valence_states_at_300_K_per_cm3": 1.8e+20, "valence_top_at": "zone-boundary point k = (0, 0, 0.5)", "distance_to_the_next_valence_band_of_its_spin_eV": 0.03, "distance_to_the_valence_top_of_the_other_spin_eV": 1.45}, "ground_state": {"method": "r²SCAN+rVV10", "program": "dft", "energy_above_hull_meV_per_atom": 43, "magnetic_order": "ferromagnetic", "kind_of_order_is_decided_in_this_method": false}, "notes_on_the_results": {"notes": ["Electrons, whose edge lies at a point near k = (0.39, 0, −0.52): 2.82 mₑ along b, 4.01 at 2° from a and 63 at 2° from the normal to the ab plane, with a harmonic mean of 4.84. Within the layers the mass runs from 2.82 mₑ along b to 4.01 along a, with a harmonic mean of 3.32. Their density-of-states mass, that of one band with both spins which would hold as many carriers as all their valleys do, is 5.96 mₑ. At the edge's own wavevector, the next band of its spin lies 0.31 eV higher. Among the states within 0.1 eV of the edge, that vertical distance falls to about 0.14 eV. The other spin's edge lies about 0.71 eV higher.", "Holes, whose edge lies at the zone-boundary point k = (0, 0, 0.5): 1.20 mₑ along b, 5.02 along a and 150 normal to the ab plane, with a harmonic mean of 2.88. Within the layers the mass runs from 1.20 mₑ along b to 5.02 along a, with a harmonic mean of 1.93. Their density-of-states mass, that of one band with both spins which would hold as many carriers as all their valleys do, is 3.66 mₑ. At the edge's own wavevector, the next band of its spin lies 0.22 eV lower. Among the states within 0.1 eV of the edge, that vertical distance falls to about 0.03 eV. The other spin's edge lies about 1.45 eV lower.", "HSE06 puts the conduction bottom near k = (0.2, 0.2, 0.2), so the electrons' masses may differ from these.", "HSE06 puts the valence top at Γ, so the holes' masses may differ from these.", "The gap of these bands, 0.58 eV, is well under HSE06's, 2.61, so their edges may be other states than the real ones, or have other shapes.", "The remaining notes are on the crystal's structure and ground state.", "The crystal's relaxation began in space group R-3m with 5 atoms in the primitive cell, and didn't keep that symmetry."]}, "run_times": {"this_property": ["r²SCAN+rVV10 single point with band energies, 5 runs (5 atoms, 400 k-points, spin-polarised): from 37 s (bands at 168 k-points) to 60 s (bands at 261 k-points) on 16 vCPUs (Intel Xeon), summing to 4.1 min.", "r²SCAN+rVV10 single point with band energies (5 atoms, 400 k-points, bands at 2 k-points, spin-polarised): 2.0 min on 4 vCPUs (Intel Xeon).", "BoltzTraP2, band interpolation and Boltzmann transport (5 atoms, 5 bands, 683 irreducible k-points): 17 s on 4 vCPUs (AMD EPYC).", "Together these used 75 vCPU-minutes."]}}